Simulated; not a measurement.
{"formula": "MnRuIrGa", "space_group": "F-43m", "property": "magnetic moments under pressure", "method": {"name": "r²SCAN, from cells of slightly less and more volume with the shape and atoms relaxed, at 0 K", "program": "dft", "known_error": "In our tests of r²SCAN on three strongly magnetic metals, the net moment's fall with pressure was within 12% of the measured one in two of them, but three times too small in YFe₂, and in 29 crystals whose d ln m/d ln V was 1 or more, another meta-GGA found no magnetic order in half, and typically differed by a factor of two in the rest."}, "notes": ["The values leave out spin–orbit coupling.", "The remaining notes are on the crystal's structure and ground state.", "r²SCAN can give a metal moments that are too large, or that the real one lacks, and can choose the wrong order."], "structure": {"cell": {"a": 6.005}, "sites": [["Mn", "4a", 0, 0, 0], ["Ru", "4c", 0.25, 0.25, 0.25], ["Ir", "4d", 0.75, 0.75, 0.75], ["Ga", "4b", 0.5, 0.5, 0.5]], "relaxed_in": "r²SCAN", "starting_structure": "a calculated one from the Alexandria database"}, "values": {"log_moment_slope_with_log_volume": 0.76, "hydrostatic_bulk_modulus_GPa": 232}, "ground_state": {"method": "r²SCAN", "program": "dft", "energy_above_hull_meV_per_atom": 0, "magnetic_order": "antiferromagnetic"}, "notes_on_the_results": {"notes": ["With 2% less and more volume (steps of 0.02 in ln V), and the shape and atoms relaxed, in the same magnetic order, the pressure changes by +4.87 and −4.40 GPa, which is a bulk modulus of 232 GPa.", "The integral of the spin density's size, which is 1.05 μB per atom, changes by −1.52% when squeezed and by +1.53% when stretched, so d ln m/d ln V is 0.76."]}, "run_times": {"this_property": ["r²SCAN relaxation in a fixed cell, 5 runs (8 atoms, 864 k-points, spin-polarised): from 14 s (1 step) to 21 s (3 steps) on 16 vCPUs (AMD EPYC), summing to 92 s."]}}